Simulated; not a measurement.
{"material": "amorphous SiO₂/largely crystalline HfO₂ with an oxide layer of 50% Bi and 50% Sn, at 3.6×10¹⁴ cations/cm²", "family": "thinner and thicker dipole layers between amorphous silica and largely crystalline hafnia", "design": {"dopant": "Bi", "codopant": "Sn", "share": 50, "cations": 4}, "added_cations_1e14_per_cm2": {"Bi": 1.81, "Sn": 1.81}, "method": "Learned potentials made this structure. NEP89 quenched the two films, and PET-MAD relaxed them, and then, with every mass set to 25 u, melted the middle of the stack at 5000 K, held it at 3200 K for 4.5 ps, cooled it to 1400 K in 9 ps and then to 100 K, and relaxed it. r²SCAN at 500 eV (PAW, Γ point, dipole correction) then relaxed it for up to 12 steps, towards 0.12 eV/Å. Atoms tagged 0 stayed where the potentials put them, and those tagged 2 moved as one body. The undoped stacks' and crystalline oxides' values were calculated beforehand in the DFT code, with the same PAW files. A threshold shift is the vacuum step of a blank, which is the same stack with a layer of HfO₂, less this stack's. The blank's layer has as many cations as this one. What HSE06 adds to the blank is taken from a blank with eight. No cell was tested for whether bonds still join the silica to the hafnia.", "check_against_measurements": "At this dose the method failed its check. With La, Al and Y, mean shifts from the blank were 0.165 V off, where predicting no shift gives 0.166, though the three came out in the measured order. From the stack with no layer, which wasn't the check's zero, they were 0.05 V off. The measured values were interpolated or scaled from other doses, and the other elements and quantities are unchecked at this one. No measured shift was compared for Bi. No measured shift was compared for Sn.", "limits": "There is no silicon channel, gate metal or fixed charge, and the layer was put at the interface by hand. The potentials have no explicit long-range electrostatics. PET-MAD's energies favour large dipoles more than r²SCAN's do, so it probably exaggerates differences between layers. The slab's free faces can set its gap. The melt's height is fixed by an assumed volume for each oxide, which the added thickness mostly repeats.", "note": "This is one small glass. Its step scatters from glass to glass by 0.6 to 1.2 V, depending on the layer, so only the mean of many is a prediction. A state's shares are as the DFT code divides it among the atoms, and another division would give other shares.", "zero_of_the_shifts": "The blank only adds HfO₂ to HfO₂, which should shift nothing, yet its vacuum step lies 0.21 ± 0.05 V from that of the stack with no layer, for an unknown cause. So the zero of these shifts is unsure by about that much, and those from the blank were mostly more negative than the measured ones. This layer's mean shift is negative from the blank and positive from the stack with no layer, so the calculation doesn't show which way it moves a threshold.", "threshold_shift_of_all_cells_V": {"mean": -0.192, "standard_error": 0.061, "cells": 123, "mean_from_the_stack_with_no_layer": 0.01}, "r2SCAN": {"vacuum_step_hafnia_less_silica_eV": -0.186, "slab_gap_eV": 3.063, "highest_filled_state_shares": {"O": 0.96, "Si": 0.0, "Hf": 0.04, "Sn": 0.0, "Bi": 0.0}, "lowest_empty_state_shares": {"O": 0.53, "Si": 0.01, "Hf": 0.07, "Sn": 0.23, "Bi": 0.16}, "threshold_shift_V": -0.621, "largest_force_left_eV_per_angstrom": 0.059, "dopants": {"Bi": {"effective_coordination_number": 2.96, "oxygen_bond_angstrom": 2.114, "share_of_its_oxygens_on_Si": 0.33, "share_of_its_oxygens_on_Hf": 0.67}, "Sn": {"effective_coordination_number": 4.42, "oxygen_bond_angstrom": 1.985, "share_of_its_oxygens_on_Si": 0.22, "share_of_its_oxygens_on_Hf": 0.78}}, "Si_O_Si_bridges": 45, "oxygens_on_one_Si": 6, "O_O_bonds": 0}, "HSE06_on_that_structure": {"vacuum_step_hafnia_less_silica_eV": -0.207, "slab_gap_eV": 4.068}, "structure_from_the_learned_potentials": {"cell_angstrom": [10.5, 10.5, 28.0], "elements": "O Si Si O O Si Si O O Si O O Si O O O O O Si O O O O O O O O O Si O O Si O O O Si Si O O O Si O O O Si O O Si O O Si Si Si O Si O O O O Si O O Si Si Si O Si Si O O O O Hf Hf O Hf Hf O O O Hf Hf O O O O O O O O O O Hf O O O Hf Hf Hf O O O O O O Hf O Hf O O O O O O O O O Hf Hf Hf O O O Hf O O O Hf O O Hf Hf Hf O O Hf O O Hf O O Hf O Hf Sn Bi Bi O O O O O O Sn O", "tags": "10001011111010010011000010101010111011110000100001011100011010100010011012111211221212221212222112122111222112121122222121111112121121222211112211111111111", "positions_angstrom": [[10.163, 10.429, 10.021], [2.773, 7.508, 6.03], [5.548, 6.995, 6.834], [3.584, 1.217, 7.775], [2.941, 1.86, 10.335], [3.217, 6.475, 8.541], [0.134, 4.763, 10.393], [6.97, 7.149, 13.01], [4.341, 10.186, 9.88], [4.66, 9.808, 11.444], [8.324, 2.529, 9.139], [2.497, 7.604, 7.63], [2.036, 9.587, 12.828], [8.548, 8.969, 5.872], [0.393, 4.509, 6.609], [9.625, 8.365, 11.741], [6.854, 7.806, 7.346], [10.115, 5.268, 8.972], [4.034, 1.19, 9.342], [4.96, 8.234, 11.623], [9.142, 8.653, 8.443], [6.147, 5.694, 6.073], [2.276, 0.732, 5.643], [8.913, 0.657, 7.41], [1.36, 3.769, 10.383], [10.33, 0.14, 5.265], [0.716, 10.417, 12.384], [8.212, 4.478, 7.316], [9.902, 9.934, 11.57], [4.796, 1.503, 5.493], [9.282, 4.146, 11.086], [2.027, 4.667, 6.563], [2.89, 6.718, 10.099], [8.596, 0.176, 12.171], [5.364, 2.101, 9.67], [0.05, 9.358, 8.863], [5.415, 3.725, 9.5], [3.391, 10.28, 12.327], [5.939, 0.161, 11.969], [5.049, 8.416, 14.213], [6.69, 4.342, 6.773], [7.545, 0.778, 5.149], [4.416, 7.71, 5.878], [2.776, 3.269, 6.153], [7.308, 0.697, 11.344], [5.593, 3.934, 7.916], [2.401, 5.958, 5.595], [9.656, 5.201, 7.424], [9.346, 6.672, 6.814], [7.455, 2.302, 11.607], [8.824, 0.057, 5.877], [2.857, 3.388, 10.914], [1.573, 7.343, 10.796], [0.938, 8.28, 9.673], [1.202, 10.078, 5.97], [2.55, 5.073, 8.051], [4.798, 6.534, 8.195], [0.593, 6.087, 11.236], [4.032, 4.249, 10.121], [6.364, 1.635, 5.906], [6.736, 4.353, 10.229], [6.475, 1.238, 7.488], [7.986, 3.352, 10.499], [3.366, 1.736, 6.26], [7.773, 1.135, 8.472], [0.888, 9.844, 7.561], [5.377, 7.388, 12.972], [8.456, 7.984, 7.138], [6.737, 3.186, 5.661], [2.006, 9.506, 14.425], [7.413, 0.237, 9.777], [1.851, 8.677, 5.377], [3.825, 0.804, 17.704], [4.559, 2.167, 22.425], [9.836, 4.926, 19.256], [7.279, 2.508, 18.293], [0.769, 8.263, 18.724], [2.808, 1.019, 22.849], [7.479, 8.538, 16.57], [6.578, 7.361, 18.781], [2.806, 10.084, 21.322], [6.311, 10.083, 21.32], [0.972, 4.314, 16.939], [4.559, 3.42, 20.843], [2.56, 4.687, 18.987], [6.311, 8.71, 22.79], [9.809, 8.709, 22.801], [8.07, 8.672, 20.839], [8.671, 5.582, 16.766], [2.806, 6.271, 22.85], [6.171, 9.83, 19.254], [4.559, 0.695, 21.034], [9.806, 4.829, 21.326], [8.058, 5.948, 21.03], [6.31, 1.018, 22.848], [3.058, 10.004, 19.138], [7.884, 9.093, 18.523], [4.558, 7.418, 22.422], [2.774, 5.818, 17.308], [1.05, 8.672, 20.839], [8.061, 3.422, 20.842], [9.981, 9.949, 19.185], [6.807, 4.4, 18.933], [9.589, 2.394, 18.601], [1.058, 0.699, 21.033], [2.805, 4.831, 21.328], [4.557, 5.945, 21.036], [0.78, 3.566, 18.826], [5.425, 1.82, 18.139], [6.31, 3.46, 22.796], [1.654, 1.881, 17.88], [8.061, 0.698, 21.03], [4.603, 9.496, 17.089], [9.029, 4.37, 14.322], [1.057, 3.42, 20.846], [2.804, 8.711, 22.79], [6.308, 6.27, 22.849], [8.061, 2.165, 22.424], [6.308, 4.832, 21.325], [3.052, 4.979, 14.049], [4.56, 8.67, 20.839], [0.724, 9.443, 16.998], [4.585, 6.845, 17.082], [10.208, 5.316, 15.619], [2.723, 7.408, 18.746], [10.15, 7.114, 14.577], [0.902, 6.846, 17.094], [8.06, 7.418, 22.421], [4.525, 6.045, 13.174], [9.804, 3.458, 22.8], [10.163, 0.784, 17.597], [1.822, 2.707, 15.849], [1.055, 7.419, 22.423], [3.25, 1.378, 15.903], [9.805, 6.266, 22.851], [9.809, 10.08, 21.324], [9.808, 1.014, 22.851], [1.056, 5.946, 21.035], [4.594, 8.318, 18.819], [8.193, 0.47, 17.598], [7.581, 2.945, 16.455], [8.091, 5.912, 18.578], [2.808, 3.46, 22.801], [1.058, 2.165, 22.428], [5.679, 8.163, 16.008], [8.528, 2.403, 14.727], [8.948, 6.624, 12.716], [3.039, 3.664, 12.471], [1.211, 4.097, 14.43], [1.962, 8.083, 12.17], [2.41, 6.583, 15.141], [9.376, 7.575, 18.733], [10.404, 1.785, 15.742], [1.155, 8.136, 15.491], [3.411, 4.238, 15.871]]}, "structure_after_r2SCAN": {"cell_angstrom": [10.5, 10.5, 28.0], "elements": "O Si Si O O Si Si O O Si O O Si O O O O O Si O O O O O O O O O Si O O Si O O O Si Si O O O Si O O O Si O O Si O O Si Si Si O Si O O O O Si O O Si Si Si O Si Si O O O O Hf Hf O Hf Hf O O O Hf Hf O O O O O O O O O O Hf O O O Hf Hf Hf O O O O O O Hf O Hf O O O O O O O O O Hf Hf Hf O O O Hf O O O Hf O O Hf Hf Hf O O Hf O O Hf O O Hf O Hf Sn Bi Bi O O O O O O Sn O", "tags": "10001011111010010011000010101010111011110000100001011100011010100010011012111211221212221212222112122111222112121122222121111112121121222211112211111111111", "positions_angstrom": [[10.167, 10.428, 10.018], [2.773, 7.508, 6.03], [5.548, 6.995, 6.834], [3.584, 1.217, 7.775], [2.913, 1.837, 10.33], [3.217, 6.475, 8.541], [0.114, 4.75, 10.398], [6.872, 7.151, 13.12], [4.306, 10.163, 9.893], [4.626, 9.777, 11.462], [8.313, 2.528, 9.133], [2.497, 7.604, 7.63], [2.009, 9.551, 12.847], [8.548, 8.969, 5.872], [0.393, 4.509, 6.609], [9.576, 8.35, 11.714], [6.854, 7.806, 7.346], [10.115, 5.268, 8.972], [4.014, 1.168, 9.35], [4.918, 8.201, 11.642], [9.142, 8.653, 8.443], [6.147, 5.694, 6.073], [2.276, 0.732, 5.643], [8.913, 0.657, 7.41], [1.33, 3.745, 10.356], [10.33, 0.14, 5.265], [0.699, 10.386, 12.381], [8.212, 4.478, 7.316], [9.886, 9.914, 11.566], [4.796, 1.503, 5.493], [9.26, 4.126, 11.075], [2.027, 4.667, 6.563], [2.878, 6.706, 10.094], [8.582, 0.165, 12.159], [5.346, 2.081, 9.663], [0.05, 9.358, 8.863], [5.39, 3.703, 9.499], [3.37, 10.253, 12.363], [5.923, 0.128, 11.953], [4.89, 8.403, 14.23], [6.69, 4.342, 6.773], [7.545, 0.778, 5.149], [4.416, 7.71, 5.878], [2.776, 3.269, 6.153], [7.291, 0.671, 11.335], [5.593, 3.934, 7.916], [2.401, 5.958, 5.595], [9.656, 5.201, 7.424], [9.346, 6.672, 6.814], [7.424, 2.278, 11.59], [8.824, 0.057, 5.877], [2.818, 3.363, 10.908], [1.554, 7.324, 10.79], [0.924, 8.26, 9.662], [1.202, 10.078, 5.97], [2.55, 5.073, 8.051], [4.798, 6.534, 8.195], [0.58, 6.068, 11.237], [4.005, 4.217, 10.116], [6.364, 1.635, 5.906], [6.711, 4.333, 10.228], [6.475, 1.238, 7.488], [7.964, 3.338, 10.499], [3.366, 1.736, 6.26], [7.773, 1.135, 8.472], [0.888, 9.844, 7.561], [5.27, 7.362, 13.02], [8.456, 7.984, 7.138], [6.737, 3.186, 5.661], [1.925, 9.426, 14.437], [7.41, 0.226, 9.764], [1.851, 8.677, 5.377], [3.617, 0.748, 17.702], [4.327, 2.09, 22.414], [9.617, 4.859, 19.243], [7.086, 2.444, 18.265], [0.56, 8.212, 18.719], [2.576, 0.941, 22.838], [7.276, 8.518, 16.551], [6.364, 7.305, 18.727], [2.574, 10.007, 21.311], [6.079, 10.006, 21.309], [0.77, 4.274, 16.926], [4.326, 3.342, 20.832], [2.337, 4.619, 18.99], [6.079, 8.633, 22.779], [9.577, 8.632, 22.79], [7.837, 8.594, 20.827], [8.515, 5.533, 16.745], [2.574, 6.194, 22.839], [5.947, 9.765, 19.236], [4.327, 0.618, 21.023], [9.574, 4.752, 21.315], [7.826, 5.87, 21.019], [6.077, 0.941, 22.837], [2.824, 9.931, 19.116], [7.671, 9.043, 18.522], [4.326, 7.34, 22.411], [2.561, 5.747, 17.335], [0.818, 8.594, 20.827], [7.829, 3.344, 20.83], [9.777, 9.896, 19.162], [6.624, 4.331, 18.888], [9.368, 2.335, 18.577], [0.825, 0.621, 21.022], [2.573, 4.753, 21.317], [4.325, 5.868, 21.024], [0.557, 3.507, 18.817], [5.224, 1.759, 18.116], [6.078, 3.382, 22.785], [1.442, 1.828, 17.866], [7.828, 0.621, 21.019], [4.378, 9.438, 17.076], [8.88, 4.345, 14.292], [0.825, 3.343, 20.835], [2.572, 8.633, 22.779], [6.076, 6.192, 22.838], [7.828, 2.088, 22.413], [6.076, 4.754, 21.314], [2.924, 4.93, 14.08], [4.327, 8.593, 20.827], [0.521, 9.399, 16.964], [4.348, 6.789, 17.058], [10.048, 5.291, 15.602], [2.504, 7.333, 18.759], [9.96, 7.109, 14.555], [0.712, 6.81, 17.07], [7.828, 7.34, 22.41], [4.42, 6.017, 13.216], [9.572, 3.38, 22.789], [9.952, 0.728, 17.58], [1.633, 2.651, 15.838], [0.823, 7.341, 22.412], [3.059, 1.324, 15.896], [9.573, 6.188, 22.84], [9.576, 10.002, 21.313], [9.576, 0.937, 22.84], [0.824, 5.869, 21.024], [4.37, 8.253, 18.819], [7.991, 0.41, 17.572], [7.387, 2.909, 16.426], [7.894, 5.85, 18.553], [2.576, 3.383, 22.79], [0.825, 2.087, 22.417], [5.476, 8.105, 16.036], [8.34, 2.38, 14.705], [8.824, 6.63, 12.709], [2.97, 3.638, 12.463], [1.078, 4.035, 14.397], [1.943, 8.064, 12.159], [2.189, 6.518, 15.1], [9.172, 7.519, 18.719], [10.198, 1.743, 15.719], [0.989, 8.1, 15.48], [3.24, 4.182, 15.894]]}, "run_times": ["melt and quench of 2 cells with the learned potential PET-MAD, 64 runs (155 atoms): 1,879 to 5,284 s each on 4 vCPUs (AMD EPYC, Intel Xeon).", "r²SCAN relaxation, 128 runs (155 atoms): 81 to 1,087 s each on 16 vCPUs (AMD EPYC, Intel Xeon).", "HSE06 single point, 4 runs (155 atoms): 502 to 830 s each on 16 vCPUs (AMD EPYC, Intel Xeon)."]}